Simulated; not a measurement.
{"formula": "AgGaTe3", "space_group": "C2/c", "property": "band gap", "method": {"name": "HSE06, without phonons or spin–orbit coupling, but for the values that name the coupling", "program": "dft", "known_error": "In our tests on 80 compounds of Cu or Ag, HSE06 missed the measured gap by 0.35 eV on average, and was usually too narrow."}, "notes": ["HSE06's band edges were sought on its k-mesh, at points where the ground state's bands lie at or near their edges, and where its own levels pointed to a narrower gap. So a place that symmetry doesn't fix is usually taken from those bands, and is only rough.", "The change that spin–orbit coupling makes to the gap is from HSE06 made self-consistent with it.", "Coordinates of k are in the reciprocal axes of the conventional cell."], "caution": "The crystal's structure or ground state is in some doubt; see the notes after the results.", "structure": {"cell": {"a": 11.852, "b": 13.356, "c": 7.411, "beta": 103.7}, "sites": [["Ag", "8f", 0.1329, 0.1535, 0.2988], ["Ga", "4e", 0, 0.498, 0.25], ["Ga", "4e", 0, 0.8349, 0.25], ["Te", "8f", 0.1149, 0.2853, 0.5688], ["Te", "8f", 0.1212, 0.3885, 0.0395], ["Te", "8f", 0.1368, 0.0461, 0.9883]], "relaxed_in": "r²SCAN+rVV10", "starting_structure": "a calculated one from the Alexandria database"}, "values": {"band_gap_eV": 0.39, "gap_type": "indirect", "valence_top_at": "near k = (0, 0.22, 0)", "conduction_bottom_at": "near k = (1, 0, −0.44)", "least_direct_gap_eV": 0.48, "least_direct_gap_at": "Γ", "band_gap_with_spin_orbit_eV": 0.39, "least_direct_gap_with_spin_orbit_eV": 0.48}, "ground_state": {"method": "r²SCAN+rVV10", "program": "dft", "energy_above_hull_meV_per_atom": 88, "band_gap_eV": 0.11, "band_gap_with_spin_orbit_eV": 0.12, "magnetic_order": "none"}, "notes_on_the_results": {"notes": ["The coupling changes the ground state's gap by at most a third, and on average narrows its direct gaps by under a third of the least one, so the bands are taken not to be inverted by it.", "The remaining notes are on the crystal's structure and ground state.", "The ground state's band edges weren't searched for again with spin–orbit coupling, so its gap with that may be too wide."]}, "run_times": {"this_property": ["HSE06 single point with band energies, 4 runs (20 atoms): from 43 s (18 k-points, bands at 5 k-points) to 83 s (36 k-points, bands at 12 k-points) on 32 vCPUs (Intel Xeon), summing to 4.3 min.", "HSE06 single point with band energies, 2 runs (20 atoms, 8 k-points): 23 s (bands at 5 k-points) and 38 s (bands at 10 k-points) on 16 vCPUs (AMD EPYC).", "HSE06 single point, 2 runs (20 atoms): 26 s (36 k-points) and 29 s (18 k-points) on 32 vCPUs (Intel Xeon).", "HSE06 single point (20 atoms, 8 k-points): 17 s on 16 vCPUs (AMD EPYC).", "HSE06+SOC single point with band energies, 2 runs (20 atoms, 18 k-points): 4.5 min (bands at 3 k-points) and 6.4 min (bands at 4 k-points) on 32 vCPUs (Intel Xeon).", "Together these used 9.0 vCPU-hours."]}}